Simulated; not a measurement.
{"formula": "Ba5Ag4Zn", "space_group": "P4/mmm", "property": "optical response and colour of a metal", "method": {"name": "r²SCAN", "program": "dft", "known_error": "In our tests on 21 metals, its reflectance near 633 nm missed the measured one by 4 percentage points in the median, but by 19 to 28 in copper, TiN and AuAl₂, and in an earlier test by 38 in VN."}, "notes": ["The spectrum is that of independent particles, without local fields or spin–orbit coupling. The free electrons' damping isn't calculated, but taken as 0.1 eV. The transitions between bands are smeared by 0.1 eV, and their lifetimes, which would smooth peaks and dips, are left out.", "A reflectance is a flat surface's at normal incidence, and the colour is that of its mirror reflection in daylight. They and ε are means over polarisations. The film is free-standing and has that mean ε, and the sunlight is AM1.5G. The sphere is far smaller than the wavelength, and a value for a range is a mean over photon energy. The dip is the lowest clear local minimum from 390 to 750 nm, and its place is only rough.", "r²SCAN puts the filled d bands of Ag too high, so any transitions from them begin too low, in a true metal by some tenths of an eV.", "The lowest plasmon is taken as the first energy at which ε₁ rises through zero with an ε₂ under 2, or under 5 if that zero is sharp. The strongest peak of energy loss can lie far higher."], "structure": {"cell": {"a": 4.08, "c": 20.395}, "sites": [["Ba", "1a", 0, 0, 0], ["Ba", "2g", 0, 0, 0.2001], ["Ba", "2g", 0, 0, 0.4014], ["Ag", "2h", 0.5, 0.5, 0.1003], ["Ag", "2h", 0.5, 0.5, 0.3], ["Zn", "1d", 0.5, 0.5, 0.5]], "relaxed_in": "r²SCAN", "starting_structure": "a calculated one from the Alexandria database"}, "values": {"unscreened_plasma_energy_of_free_electrons_eV": 3.9, "least_unscreened_plasma_energy_over_polarisations_eV": 3.8, "polarisation_of_plasmon_and_onset": "none, as they are those of the mean ε", "lowest_plasmon_eV": 6.72, "interband_onset_eV": null, "reflectance_percent": {"450 nm": 53, "550 nm": 35, "633 nm": 26, "650 nm": 29}, "permittivity_at_633_nm": {"ε1": 1.5, "ε2": 4.9}, "dip_in_reflectance": {"wavelength_nm": 620, "reflectance_percent": 25}, "interband_ε2": {"0.5 eV": 27, "0.75 eV": 8.3, "1 eV": 5.8, "1.25 eV": 8.8, "1.5 eV": 8.0, "2 eV": 4.9, "3 eV": 7.3, "5 eV": 4.3}, "colour_CIELAB": {"L*": 65, "a*": -3, "b*": -20, "C*": 20}, "sunlight_absorbed_by_an_opaque_piece_percent": 47, "daylight_through_a_10_nm_film_percent": 45, "width_of_hyperbolic_range_eV": 0.0, "absorption_of_a_small_sphere_in_water_um2_per_um3": {"400 to 700 nm": 23, "700 to 1350 nm": 16}, "mean_interband_ε2_from_800_to_2500_nm": 9.3}, "ground_state": {"method": "r²SCAN", "program": "dft", "energy_above_hull_meV_per_atom": 40, "magnetic_order": "none"}, "notes_on_the_results": {"notes": ["The free electrons' plasma energy is 3.90 eV (3.9 across c and 3.8 along c). The mean ε₁ first rises through zero at 1.88 eV, but with an ε₂ of 5.1 that is too damped to count as a plasmon. The lowest zero that is sharp, or has little loss, is the plasmon at 6.72 eV. By axis, the lowest plasmons are: 6.71 eV (a zero at 1.84 eV is too damped) across c and 6.78 eV (a zero at 1.94 eV is too damped) along c.", "Up to 8 eV, the mean ε₂ of the transitions between bands has local peaks of 8.9 at 1.3 eV, 14 at 2.6 eV, 4.3 at 5.0 eV and 2.1 at 7.1 eV. It is already over 1 at 0.3 eV, the lowest energy that is looked at, so no onset is given. A clear window, in which it stays under 1 just above the plasmon, is looked for only where the plasmon lies under 5 eV.", "At 633 nm, depending on the polarisation, it reflects 25% across c and 28% along c, a contrast of 4 points by the unrounded values.", "Between 0.5 and 5 eV, a small sphere of it in water absorbs with its most prominent peak at 4.25 eV, where its cross-section for each volume is 94 μm² per μm³ and ε is −1.6 + 3.6i for the polarisation that absorbs most. The sphere's plasmon needs ε₁ near −3.5 and a small ε₂.", "From 1.85 eV to 1.94 eV, ε₁ is negative for one polarisation and positive for another, and that is the widest of several such stretches. But to count as hyperbolic it has to be larger in size than ε₂ in both, and no such range is 0.05 eV wide. Within that stretch it comes nearest at 1.89 eV, where ε is 0.83 + 5.0i across c and −1.0 + 5.1i along c."]}, "run_times": {"this_property": ["r²SCAN single point with independent-particle optics (10 atoms, 256 k-points, 128-point k-mesh for the optics, 189 bands, k·p interpolation between the k-points): 2.4 min on 4 vCPUs (AMD EPYC)."]}}